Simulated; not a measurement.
{"formula": "Ti5AuZn6", "space_group": "Immm", "property": "a calculation that gave no result", "of": {"calculation": "magnetocrystalline anisotropy", "settings": {"functional": "r2SCAN", "self-consistent": false}}, "method": {"name": "magnetocrystalline anisotropy, for the crystal as relaxed in r²SCAN", "program": "dft"}, "notes": ["The remaining notes are on the crystal's structure and ground state.", "A non-collinear magnetic order, of which none was calculated, may be lower.", "r²SCAN can give a metal moments that are too large, or that the real one lacks, and can choose the wrong order."], "caution": "The crystal's structure or ground state is in some doubt; see the notes after the results.", "structure": {"cell": {"a": 3.976, "b": 7.685, "c": 12.076}, "sites": [["Ti", "2a", 0, 0, 0], ["Ti", "4i", 0, 0, 0.3223], ["Ti", "4j", 0.5, 0, 0.1612], ["Au", "2d", 0.5, 0, 0.5], ["Zn", "4h", 0, 0.2425, 0.5], ["Zn", "8l", 0, 0.2538, 0.1665]], "relaxed_in": "r²SCAN", "starting_structure": "a calculated one from the Alexandria database"}, "ground_state": {"method": "r²SCAN", "program": "dft", "energy_above_hull_meV_per_atom": 83, "magnetic_order": "ferrimagnetic", "kind_of_order_is_decided_in_this_method": false}, "notes_on_the_results": {"notes": ["The anisotropy is not settled, since the spins' response to spin–orbit coupling could not be solved.", "The remaining notes are on the crystal's structure and ground state.", "The magnetic order is undecided, since the lowest states are too close to rank with confidence.", "In its magnetic order, a distortion shifts atoms by up to 0.02 Å, which is averaged out in the structure that is given."]}, "run_times": {"this_calculation": ["r²SCAN single point with force-theorem magnetic anisotropy, stopped by an error (12 atoms, 225 k-points, spin-polarised): 60 s on 16 vCPUs (AMD EPYC)."]}}